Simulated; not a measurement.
{"formula": "Tl2Au4S3", "space_group": "Pmmn", "property": "dielectric response", "method": {"name": "r²SCAN perturbation theory, at 0 K", "program": "dft", "known_error": "In our tests against measurements, in r²SCAN, electronic permittivities over 5, in transition metals' compounds, were typically 16% too high (12 crystals), and static ones under 20 in those compounds were 13% off (10, mostly measured at room temperature)."}, "notes": ["In our tests on crystals that have gaps under 1.5 eV and no Pb or Bi, the electronic permittivity was up to 40% off.", "The indices and the reflectance, at normal incidence, hold well below the gap and above the vibrations, and the polarisability is by Clausius and Mossotti's relation. A single permittivity is a mean over directions, and the single index and the reflectance follow from the mean electronic permittivity. The principal indices are listed lowest first, and the birefringence is their spread.", "Tensors have x along a and y in the plane of a and b, and a Born tensor is that of the atom at its site's listed position, with a row for each direction of the field. An element's sites are numbered in the structure's order.", "The listed frequencies are harmonic, at Γ and transverse, with each degenerate set given once. Stability away from Γ wasn't calculated.", "The values leave out spin–orbit coupling.", "The remaining notes are on the crystal's structure and ground state.", "The gap in r²SCAN is typically 20 to 30% too narrow, by our tests.", "With spin–orbit coupling a gap in r²SCAN is usually too narrow, so it needn't be nearer the real one than the gap without."], "caution": "Some of these results are doubtful; see the notes after them.", "structure": {"origin_choice": 2, "cell": {"a": 7.574, "b": 12.181, "c": 4.804}, "sites": [["Tl", "4f", 0.5257, 0.25, 0.2615], ["Au", "4c", 0, 0, 0], ["Au", "4e", 0.25, 0.0918, 0.5551], ["S", "2a", 0.25, 0.25, 0.8245], ["S", "4e", 0.25, 0.5568, 0.2487]], "relaxed_in": "r²SCAN", "starting_structure": "a measured one from the Crystallography Open Database"}, "values": {"static_permittivity": 19.5, "electronic_permittivity": 9.66, "ionic_permittivity": 9.81, "refractive_index": 3.11, "principal_refractive_indices": [2.959, 3.129, 3.228], "birefringence": 0.269, "reflectance_below_the_gap": 0.263, "electronic_polarisability_Å3_per_formula_unit": 39.3, "static_permittivity_tensor": [[23.7, 0, 0], [0, 17.2, 0], [0, 0, 17.5]], "electronic_permittivity_tensor": [[10.4, 0, 0], [0, 8.76, 0], [0, 0, 9.79]], "born_charges_e": [{"site": "Tl", "mean": 2.12, "tensor": [[2.04, 0, 0.1], [0, 2.15, 0], [0.1, 0, 2.16]]}, {"site": "Au1", "mean": 0.22, "tensor": [[1.01, -0.4, 0.75], [0.07, -0.55, -0.47], [0.81, -0.53, 0.19]]}, {"site": "Au2", "mean": 0.12, "tensor": [[-0.67, 0, 0], [0, 0.43, 0.7], [0, 0.82, 0.6]]}, {"site": "S1", "mean": -1.96, "tensor": [[-1.66, 0, 0], [0, -1.53, 0], [0, 0, -2.69]]}, {"site": "S2", "mean": -1.47, "tensor": [[-1.56, 0, 0], [0, -1.26, 0.01], [0, 0.13, -1.6]]}], "infrared_active_frequencies_cm-1": [15, 29, 35, 37, 42, 51, 58, 65, 66, 70, 75, 82, 86, 92, 109, 110, 166, 291, 292, 308, 325, 326, 334, 361], "permittivity_that_each_adds": [3.2, 0.03, 0.53, 1.65, 2.63, 0.51, 0.22, 0.0, 0.0, 0.0, 0.11, 0.08, 0.02, 0.04, 0.01, 0.0, 0.25, 0.06, 0.0, 0.25, 0.02, 0.05, 0.11, 0.04], "other_optical_frequencies_cm-1": [15, 18, 28, 29, 31, 32, 38, 46, 59, 61, 63, 65, 65, 65, 69, 78, 87, 163, 259, 260, 306, 306, 311, 334, 334, 335, 364], "highest_polar_longitudinal_frequency_cm-1": 364}, "ground_state": {"method": "r²SCAN", "program": "dft", "energy_above_hull_meV_per_atom": 0, "magnetic_order": "none"}, "notes_on_the_results": {"notes": ["The least direct gap is only 1.34 eV in r²SCAN, whose gaps are usually too narrow, so the electronic permittivity and the figures that grow with it may be too large. In our tests r²SCAN's ε∞ was 7% above measurement in GaAs, but 29% in Cu₂O, whose band edge has d states.", "Of the 9.81 that the ions add to the mean permittivity, 3.20 comes from the vibration at 15 cm⁻¹ (kinetic energy 76% Tl and 18% Au), 2.63 from that at 42 cm⁻¹ (67% Tl and 29% Au) and 1.65 from that at 37 cm⁻¹ (51% Tl and 44% Au). The polar vibrations' mean frequency, weighted by what each adds and taken over inverse squares, is 23 cm⁻¹.", "The lowest optical vibration's kinetic energy is 76% Tl and 18% Au, and the highest one's 91% S.", "The lowest frequency is too near zero to tell whether the crystal would distort, since for such a vibration a real one under 20 cm⁻¹ can't be told from an imaginary one.", "The structure's symmetry forbids piezoelectricity.", "The remaining notes are on the crystal's structure and ground state.", "Its volume ends 6% larger than in the measured structure from which it began, which is beyond the usual error."]}, "run_times": {"this_property": ["r²SCAN DFPT Γ-point phonons, permittivity and Born charges with their ground state (18 atoms, 60 k-points, further k-points of its own for the field's response): 3.6 min on 16 vCPUs (Intel Xeon).", "r²SCAN DFPT Γ-point phonons with their ground state (18 atoms, 210 k-points): 2.5 min on 16 vCPUs (AMD EPYC).", "Together these used 98 vCPU-minutes."]}}